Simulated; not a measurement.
{"formula": "Cd(H2PO3)2·H2O", "space_group": "P-1", "property": "spin–orbit splittings at the band edges", "method": {"name": "r²SCAN with spin–orbit coupling", "program": "dft", "known_error": "In our tests on 11 semiconductors with no atom heavier than tellurium, r²SCAN's split-off energies were typically 5% under the measured ones (in Carrier and Wei, arXiv:cond-mat/0403409), while its gaps are usually too narrow, and its spin splittings have had only one test against measurement (Sakano et al., arXiv:1205.3005)."}, "notes": ["The bands, and so the gap, were made self-consistent with spin–orbit coupling, with no atom moved.", "The crystal has an inversion, which with time reversal keeps every level twofold, so no band's spins are split.", "Coordinates of k are in the reciprocal axes of the conventional cell.", "The remaining notes are on the crystal's structure and ground state.", "The gap in r²SCAN+rVV10 is typically 20 to 30% too narrow, by our tests."], "values": {"r²SCAN_gap_without_the_coupling_eV": 5.82, "r²SCAN_gap_with_the_coupling_eV": 5.82, "valence_top_at": "near k = (0.33, −0.21, 0.08)", "conduction_bottom_at": "near k = (0.04, −0.25, 0.12)", "valence_spin_splitting_meV": 0, "valence_spin_splitting_coefficient_α_eV_Å": 0, "conduction_spin_splitting_meV": 0, "conduction_spin_splitting_coefficient_α_eV_Å": 0}, "structure": {"cell": {"a": 6.739, "b": 7.369, "c": 7.902, "alpha": 113.59, "beta": 111, "gamma": 94.9}, "sites": [["Cd", "2i", 0.0706, 0.2651, 0.3712], ["H", "2i", 0.1368, 0.8435, 0.0646], ["H", "2i", 0.1357, 0.4377, 0.9404], ["H", "2i", 0.31, 0.7698, 0.9758], ["H", "2i", 0.3714, 0.9501, 0.5994], ["H", "2i", 0.3944, 0.2551, 0.1264], ["H", "2i", 0.4841, 0.3104, 0.6987], ["P", "2i", 0.188, 0.2582, 0.8401], ["P", "2i", 0.3888, 0.7477, 0.5311], ["O", "2i", -0.0018, 0.0799, 0.7678], ["O", "2i", 0.1577, 0.7758, 0.9397], ["O", "2i", 0.1908, 0.6217, 0.5213], ["O", "2i", 0.2508, 0.2716, 0.6788], ["O", "2i", 0.3686, 0.6744, 0.3094], ["O", "2i", 0.3888, 0.2529, 0.3262], ["O", "2i", 0.4083, 0.2571, 0.0043]], "relaxed_in": "r²SCAN+rVV10", "starting_structure": "a measured one from the Crystallography Open Database"}, "ground_state": {"method": "r²SCAN+rVV10", "program": "dft", "energy_above_hull_meV_per_atom": 9, "magnetic_order": "none"}, "notes_on_the_results": {"notes": ["Without the coupling, neither edge is a threefold level that lies clear of the other bands, so no split-off energy is given."]}, "run_times": {"this_property": ["r²SCAN single point, 2 runs (32 atoms): 7 s (36 k-points) and 15 s (150 k-points) on 16 vCPUs (AMD EPYC).", "r²SCAN single point with band energies, 3 runs (32 atoms, 36 k-points): from 11 s (bands at 53 k-points) to 18 s (bands at 125 k-points) on 16 vCPUs (AMD EPYC), summing to 41 s.", "r²SCAN+SOC single point with band energies (32 atoms, 36 k-points, with a search for the band edges over many further k-points): 19 s on 16 vCPUs (AMD EPYC).", "Together these used 22 vCPU-minutes."]}}